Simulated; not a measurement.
{"reaction": "BCl3(NMe3) → BCl3 + NMe3", "what": "Loss of NMe3 from trichloro(trimethylamine)boron as a neutral molecule, in the gas", "ligands": {"NMe3": "trimethylamine"}, "about": "Each species is calculated as one uncharged molecule in vacuum, in its lowest form found, whatever its form in a real solid, liquid or vapour. Molecules are chosen to fill series, and some have never been made.", "series": ["Loss of NMe3 from MCl3(NMe3) as a neutral molecule, in the gas", "Loss of L from BCl3L as a neutral molecule, in the gas", "Loss of NMe3 from B(NMe3)Z3 as a neutral molecule, in the gas"], "method": {"program": "The DFT code, in Gaussian basis sets, with all electrons and scalar relativity (X2C).", "structures": "Shapes, conformers and spins were searched with the learned potential OrbMol-v2. The lowest few of each spin were then relaxed in PBE0-D3(BJ), which also gave the harmonic vibrations. That used x2c-TZVPPall on C and H, and the energies' basis on other atoms.", "energies": "Single points on those structures, each with a search for lower electronic states, in x2c-TZVPPall (quadruple zeta from K on) with added diffuse functions, and with no counterpoise correction. Open shells are unrestricted, and so is a singlet where that lowers it. Each species has the spin that is lowest in ωB97M-V, which is the main method. ωB97M(2) is a double hybrid.", "CCSD(T)": "On restricted Hartree–Fock orbitals, in x2c-TZVPPall, plus MP2's change on going to x2c-QZVPPall with added diffuse functions. Hf to Hg instead have cc-pwCVTZ-PP and cc-pwCVQZ-PP, with core potentials. The valence is correlated, with any shells just under it, and the rest is frozen. It isn't extrapolated to a complete basis.", "thermal_terms": "An ideal gas at 1 bar, of rigid rotors with PBE0-D3(BJ)'s unscaled harmonic vibrations. The entropy of modes under about 100 cm⁻¹ is damped by Grimme's formula. Only one conformer counts, so entropies and free energies of floppy molecules are rough. All the methods share these terms, and the spin–orbit shift.", "charges_and_bond_orders": "Intrinsic charges and spin populations come from the DFT code's own form of intrinsic atomic orbitals, and bond orders are Wiberg–Mayer indices in similar orbitals.", "spin_orbit_coupling": "Only degenerate radicals' first-order lowering is counted, from their PBE0 orbitals, or for a free atom from the DFT code's built-in PBE atom."}, "check_against_measurements": "On 25 measured binding enthalpies of neutral ligands (mostly CO on transition metals, and amines and ethers on group 13), ωB97M-V is off by a mean of 13 kJ/mol (12%), and misses the marks that were set beforehand. Its changes between like molecules are 52% off, and 23 of the 27 clear ones have the right sign. The other methods' mean errors are PBE0-D3(BJ) 14% (a miss), r²SCAN-D4 17% (a miss), ωB97M(2) 27% (a miss), CCSD(T) 9.9% on 18. CCSD(T)'s leaves out 2 cases with a free Cu atom or opposed spins, withheld by a rule made after this check showed that such values can be far off.", "check_of_the_search": "Of 139 random reactions that were searched again, with 2.5 times the effort and other random starts, 0 of 263 species and 2 of 32 saddles came out over 4 kJ/mol lower. The largest fall in a barrier was 41 kJ/mol (13%). The reaction enthalpies moved by a mean of 0.1 kJ/mol (0.04%). That leaves out 1 whose repeat hadn't ended.", "products_less_reactants": {"enthalpy_at_298_K_kJ_per_mol": {"ωB97M-V": 131.6, "PBE0-D3(BJ)": 126.9, "r²SCAN-D4": 120.5, "ωB97M(2)": 135.9, "CCSD(T)": 137.2}, "agreement": "The 5 values agree on its sign. They span 17 kJ/mol, or 13% of ωB97M-V's.", "its_parts_kJ_per_mol": {"ωB97M-V electronic energy": 143.2, "spin–orbit shift": 0.0, "PBE0-D3(BJ) zero-point energy": -13.7, "heating to 298 K": 2.1}, "PBE0-D3(BJ)_entropy_at_298_K_J_per_mol_K": 183, "ωB97M-V_Gibbs_energy_at_1_bar_kJ_per_mol": {"298 K": 77, "500 K": 40, "700 K": 4}, "D3(BJ)_dispersion's_part_of_PBE0's_value_kJ_per_mol": 24.0}, "the_broken_bond_in_PBE0-D3(BJ)": {"ligand": "NMe3", "distances_Å": {"B–N": 1.648}, "bond_order": 0.7, "relaxed_force_constant_N_per_m": 185, "ligand's_intrinsic_charge_e": 0.49, "ligand's_Bader_charge_e": 0.1, "electronic_energy_to_part_the_unrelaxed_fragments_kJ_per_mol": 279, "their_relaxation_afterwards_kJ_per_mol": {"the rest": -129, "the ligand": -11}}, "ceilings_on_the_rate": {"method": "A rough ceiling, as no path was searched: the equilibrium constant, times the rate at which the two products would rejoin if every collision of hard spheres 5 Å across did so, and at most kT/h. A barrier to rejoining, a change of spin or the need to line up makes the real rate lower, perhaps by powers of ten. It's the forward rate alone, in the high-pressure limit, so a small molecule at a reactor's pressure can be far slower, and a surface far faster. The rates aren't checked against measurements, and an error of 10 kJ/mol changes one 8-fold at 300 °C. The methods share their entropies, whose error can be tenfold too, and isn't in the spread.", "200 °C": {"log10_of_the_rate_per_s": {"ωB97M-V": 4.8, "PBE0-D3(BJ)": 5.4, "r²SCAN-D4": 6.1, "ωB97M(2)": 4.4, "CCSD(T)": 4.2}, "spread_across_methods_in_powers_of_ten": 1.8, "in_ωB97M-V": {"set_by": "the products' parting", "ΔH_kJ_per_mol": 129, "log10_of_the_prefactor_of_exp(−ΔH/RT)_per_s": 19.1}}, "300 °C": {"log10_of_the_rate_per_s": {"ωB97M-V": 7.3, "PBE0-D3(BJ)": 7.7, "r²SCAN-D4": 8.3, "ωB97M(2)": 6.9, "CCSD(T)": 6.8}, "spread_across_methods_in_powers_of_ten": 1.5, "in_ωB97M-V": {"set_by": "the products' parting", "ΔH_kJ_per_mol": 128, "log10_of_the_prefactor_of_exp(−ΔH/RT)_per_s": 19.0}}, "400 °C": {"log10_of_the_rate_per_s": {"ωB97M-V": 9.0, "PBE0-D3(BJ)": 9.4, "r²SCAN-D4": 9.9, "ωB97M(2)": 8.7, "CCSD(T)": 8.6}, "spread_across_methods_in_powers_of_ten": 1.3, "in_ωB97M-V": {"set_by": "the products' parting", "ΔH_kJ_per_mol": 126, "log10_of_the_prefactor_of_exp(−ΔH/RT)_per_s": 18.8}}}, "species": [{"species": "BCl3(NMe3)", "name": "trichloro(trimethylamine)boron", "formula": "C3H9BCl3N", "spin": "singlet", "starts_relaxed": {"by the learned potential": 32, "by DFT, until clearly higher": 1}, "in_PBE0-D3(BJ)": {"bonds_to_the_centre": [{"ligand": "Cl", "count": 3, "distances_Å": {"B–Cl": 1.836}, "bond_order": 0.97, "relaxed_force_constant_N_per_m": 228, "ligand's_intrinsic_charge_e": -0.2}, {"ligand": "NMe3", "count": 1, "distances_Å": {"B–N": 1.648}, "bond_order": 0.7, "relaxed_force_constant_N_per_m": 185, "ligand's_intrinsic_charge_e": 0.49}], "angles_degrees": {"Cl–B–Cl": [111], "Cl–B–N": [108]}, "centre's_charge_e": {"intrinsic": 0.12, "Bader": 2.04}, "dipole_moment_D": 6.54, "highest_filled_level_eV": -7.84, "orbital_gap_eV": 7.32, "zero_point_energy_kJ_per_mol": 349.9, "entropy_at_298_K_J_per_mol_K": 394, "strongest_harmonic_infrared_bands_[cm⁻¹,km/mol]": [[721, 123], [797, 381], [1016, 56], [1528, 47], [3081, 58]], "atoms_Å": "B 0.000 0.000 0.000; Cl 1.019 1.497 0.303; Cl 1.012 -1.526 0.122; Cl -0.858 0.098 -1.620; C -2.016 -1.258 0.991; N -1.153 -0.067 1.176; C -0.524 -0.148 2.516; C -2.010 1.142 1.134; H -2.496 -1.199 0.018; H -1.400 -2.151 1.039; H -2.766 -1.272 1.782; H 0.097 0.730 2.668; H -1.311 -0.191 3.269; H 0.092 -1.042 2.563; H -2.759 1.067 1.922; H -1.388 2.020 1.286; H -2.489 1.201 0.161"}}, {"species": "BCl3", "name": "boron trichloride", "formula": "BCl3", "spin": "singlet", "starts_relaxed": {"by the learned potential": 16, "by DFT, until clearly higher": 3}, "in_PBE0-D3(BJ)": {"bonds_to_the_centre": [{"ligand": "Cl", "count": 3, "distances_Å": {"B–Cl": 1.737}, "bond_order": 1.21, "relaxed_force_constant_N_per_m": 364, "ligand's_intrinsic_charge_e": -0.05}], "angles_degrees": {"Cl–B–Cl": [120]}, "centre's_charge_e": {"intrinsic": 0.14, "Bader": 2.07}, "dipole_moment_D": 0.0, "highest_filled_level_eV": -9.11, "orbital_gap_eV": 7.33, "zero_point_energy_kJ_per_mol": 20.2, "entropy_at_298_K_J_per_mol_K": 290, "strongest_harmonic_infrared_bands_[cm⁻¹,km/mol]": [[252, 1], [456, 4], [973, 698]], "atoms_Å": "B 0.000 0.000 0.000; Cl 0.455 -1.062 -1.298; Cl -0.005 1.720 -0.246; Cl -0.449 -0.658 1.544"}}, {"species": "NMe3", "name": "trimethylamine", "formula": "C3H9N", "smiles": "CN(C)C", "spin": "singlet"}], "run_times": ["search over shapes, conformers and spins, with the learned potential OrbMol-v2, 3 runs (4 to 17 atoms): 15 to 62 s each on 4 vCPUs (AMD EPYC).", "PBE0-D3(BJ) relaxations and vibrations, in the DFT code (17 atoms): 167 s on 8 vCPUs (AMD EPYC).", "single points in four functionals, with PBE0's charges and bond orders, in the DFT code (17 atoms): 93 s on 8 vCPUs (AMD EPYC).", "PBE0-D3(BJ) relaxations and vibrations, in the DFT code, 2 runs (4 to 13 atoms): 19 to 41 s each on 4 vCPUs (AMD EPYC).", "single points in four functionals, with PBE0's charges and bond orders, in the DFT code, 2 runs (4 to 13 atoms): 14 to 40 s each on 4 vCPUs (AMD EPYC).", "CCSD(T) in a triple-zeta basis, and MP2 in a quadruple-zeta one, in the DFT code (17 atoms): 339 s on 16 vCPUs (AMD EPYC).", "CCSD(T) in a triple-zeta basis, and MP2 in a quadruple-zeta one, in the DFT code, 2 runs (4 to 13 atoms): 7 to 22 s each on 8 vCPUs (AMD EPYC).", "PBE0-D3(BJ) single points of the two unrelaxed fragments, in the DFT code (4 atoms): 6 s on 4 vCPUs (AMD EPYC)."]}